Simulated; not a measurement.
{"formula": "Y2MgNi2", "space_group": "Cmmm", "property": "optical response and colour of a metal", "method": {"name": "r²SCAN", "program": "dft", "known_error": "In our tests on 21 metals, its reflectance near 633 nm missed the measured one by 4 percentage points in the median, but by 19 to 28 in copper, TiN and AuAl₂, and in an earlier test by 38 in VN."}, "notes": ["The spectrum is that of independent particles, without local fields or spin–orbit coupling. The free electrons' damping isn't calculated, but taken as 0.1 eV. The transitions between bands are smeared by 0.1 eV, and their lifetimes, which would smooth peaks and dips, are left out.", "A reflectance is a flat surface's at normal incidence, and the colour is that of its mirror reflection in daylight. They and ε are means over polarisations. The film is free-standing and has that mean ε, and the sunlight is AM1.5G. The sphere is far smaller than the wavelength, and a value for a range is a mean over photon energy. The dip is the lowest clear local minimum from 390 to 750 nm, and its place is only rough.", "The lowest plasmon is taken as the first energy at which ε₁ rises through zero with an ε₂ under 2, or under 5 if that zero is sharp. The strongest peak of energy loss can lie far higher. Over 8 eV ε₁ often grazes zero, so the plasmon can be many eV wide, and another zero could have counted. Its energy hasn't been tested against measurement."], "structure": {"cell": {"a": 3.906, "b": 14.468, "c": 3.692}, "sites": [["Y", "4i", 0, 0.1416, 0], ["Mg", "2c", 0.5, 0, 0.5], ["Ni", "4j", 0, 0.2989, 0.5]], "relaxed_in": "r²SCAN", "starting_structure": "a calculated one from the Alexandria database"}, "values": {"unscreened_plasma_energy_of_free_electrons_eV": 3.98, "least_unscreened_plasma_energy_over_polarisations_eV": 3.46, "polarisation_of_plasmon_and_onset": "along a", "lowest_plasmon_eV": 11.78, "interband_onset_eV": null, "reflectance_percent": {"450 nm": 52, "550 nm": 57, "633 nm": 57, "650 nm": 58}, "permittivity_at_633_nm": {"ε1": -5.1, "ε2": 16}, "dip_in_reflectance": {"wavelength_nm": 420, "reflectance_percent": 51}, "interband_ε2": {"0.5 eV": 61, "0.75 eV": 48, "1 eV": 32, "1.25 eV": 26, "1.5 eV": 24, "2 eV": 16, "3 eV": 11, "5 eV": 4.6}, "plasmonic_quality_−ε1/ε2_at_633_nm": 0.32, "colour_CIELAB": {"L*": 80, "a*": 0, "b*": 4, "C*": 4}, "sunlight_absorbed_by_an_opaque_piece_percent": 39, "daylight_through_a_10_nm_film_percent": 29, "width_of_hyperbolic_range_eV": 0.0, "absorption_of_a_small_sphere_in_water_um2_per_um3": {"400 to 700 nm": 21, "700 to 1350 nm": 5.6}, "mean_interband_ε2_from_800_to_2500_nm": 36}, "ground_state": {"method": "r²SCAN", "program": "dft", "energy_above_hull_meV_per_atom": 0, "magnetic_order": "none"}, "notes_on_the_results": {"notes": ["The free electrons' plasma energy is 3.98 eV (4.5 along a, 3.5 along b and 3.9 along c). The plasmon is given for light polarised along a, where the crystal conducts best. With the transitions between bands, the lowest plasmon lies at 11.78 eV, where that polarisation's ε₁ rises through zero and ε₂, with the free electrons' part, is 0.68.", "For light polarised along a, the ε₂ of the transitions between bands is already over 1 at 0.3 eV, the lowest energy that is looked at, so no onset is given. A clear window, in which it stays under 1 just above the plasmon, is looked for only where the plasmon lies under 5 eV.", "At 633 nm, depending on the polarisation, it reflects 56% along a, 54% along b and 62% along c, a contrast of 8 points.", "The absorption of a small sphere of it in water has no strong, clear peak between 0.5 and 5 eV, but rises to 95 μm² per μm³ by 5 eV. The sphere's plasmon needs ε₁ near −3.5 and a small ε₂.", "From 4.17 eV to 4.68 eV, ε₁ is negative for one polarisation and positive for another, and that is the widest of several such stretches. But to count as hyperbolic it has to be larger in size than ε₂ in both, and no such range is 0.05 eV wide. Within that stretch it comes nearest at 4.32 eV, where ε is −4.6 + 4.6i along a, 0.91 + 4.8i along b and −3.7 + 6.6i along c."]}, "run_times": {"this_property": ["r²SCAN single point with independent-particle optics (5 atoms, 540 k-points, 87 bands, k·p interpolation between the k-points): 65 s on 4 vCPUs (AMD EPYC)."]}}